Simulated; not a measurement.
{"film": "amorphous In–Ga–Zn oxide (In:Ga:Zn = 5:1:6)", "defect": "a proton", "series": "Protons in whole cells of amorphous In–Ga–Zn oxides, from film to film", "method": "Plane-wave PAW DFT in our DFT code, at the one k-point (¼, ¼, ¼) and at the film's own fixed lattice. r²SCAN found the structures, with the middle of a smooth cutoff at 330 eV in the searches and then at 540 eV. HSE06, DD-PBE0 and HISS are single points at those structures, at 510 eV. DD-PBE0 has 1/ε∞ = 0.256 of exact exchange, by the film's calculated ε∞, and HISS is a double range-separated hybrid. An even number of electrons was relaxed without spin, and then tested for a lower magnetic state in r²SCAN, but not in the hybrids. \"HSE06, relaxed\" has each structure converged again in HSE06. The search alone was at the k-point (½, ½, ½). A site is named by the metals about its O in the perfect film. The proton was relaxed from three starts on every O, and from more on the lower ones, with no anneal of the film. The hydride was relaxed in holes throughout the cell, and again about the lowest. A minimum or a hop wasn't kept if its atoms that move over 0.5 Å are 20 or more, and form a chain across the cell, and so join their own images. A glass can relax for good when it's disturbed. So at low or limiting minima the defect was undone and the film relaxed, and any gain of over 0.05 eV was added back there, and at each minimum that is nearer to that film than to the first. That test can miss a gain, so a low site may still owe some of its depth to one. It can also find a gain that a form hadn't taken, which puts that form too high. At −1, H was also searched throughout the cell as a hydroxyl beside two electrons that metals trap, mostly by drawing two metals together as the O between them made way. That search was at (¼, ¼, ¼), and passed over any form whose undoing left the glass itself lower. Each such form has its own correction for images. It had no hops, so how fast it arises is unknown. The table's energies are r²SCAN single points at 540 eV on the search's structures. An O's lowest minimum may also be one that the search for hops came upon, and the low sites were searched hardest. The cell's lowest were relaxed again at 540 eV. A linear fit of ours, of the hybrids' energies to interatomic distances, then picked any further minima of charge +1 that a hybrid might put under the lowest, and up to three of those were converged too. One was passed over if it lay in another relaxed film, or if its own or a neighbour's undoing showed a gain in r²SCAN, or by that fit one of over half its depth in a hybrid. No value is the fit's. A formation energy has the Fermi level at the same method's conduction edge, with the atoms at rest, counts O from ½O₂ and H from ½H₂, and has Kumagai and Oba's correction for a charge's images, as the mean over the cell's converged structures at that charge. The level is the Fermi level at which the lowest forms that were found at the two charges tie, wherever they lie in the cell. It's counted from that edge, so one in the gap is negative. Lengths, charges and harmonic wavenumbers are r²SCAN's. In, Ga and Zn count as bonded to O within 2.65, 2.35 and 2.5 Å, and to H within 2.45, 2.2 and 2.25. A bond to O is broken or made if it passes that by 0.15 Å on both sides.", "film's_making": "The film is modelled by 7 cubic, periodic and stoichiometric cells of 162 atoms, with no surface and no hydrogen of their own. A learned potential cooled each from a melt, at 10 K/ps from 1,900 to 700 K, at no pressure. 1 more of this film's cells was dropped for beginning to crystallise. r²SCAN relaxed the cells to zero pressure, though a cube keeps a shear stress of about 1 GPa, and aged them: it put a vacancy (neutral, and +2) or a proton at each O, or a hydride beside each metal atom, relaxed, undid that and relaxed again, and kept any form that was over 0.04 eV lower with no O–O or metal–metal bond. A wider search can still find lower ones. A sputtered or ALD film isn't made so, and its structure may differ.", "known_errors": "In six cells of different compositions, r²SCAN's search for the proton went on with more starts at every O and about 70% more hops, which lowered the lowest site in one, by 0.06 eV. An anneal by a learned potential, of 32 ps at up to 900 K, then led to a deeper site in two, by 0.12 and 0.18 eV (9 and 15% of the long-range barrier), or in all six, by up to 0.5, if changes that span the cell count. None of those cells was of lowered density. Some of a site's depth in a hybrid may be a gain of the film's that r²SCAN lacks. The remaining tests were of defects at single sites in such films. Forms in five compositions were relaxed again in cells eight times as large, in r²SCAN at the lower cutoff and with no new search. Some bare vacancies then gave their electrons to the band, and fell by 0.4 to 1.5 eV (30% of r²SCAN's gap or more), so the small cell can hold forms that a film wouldn't. They were all three neutral ones whose filled level lay within 0.3 eV of the conduction edge, three of 13 from there to 0.7, and seven of nine at +1 within 0.6, but none of 13 deeper forms. With electrons kept at the defect, 39 levels moved by 0.05 eV (root mean square; 4% of that gap), and 81 formation energies by 0.06, but 20 others, in which more than five atoms move over 0.5 Å, by 0.18 (15%). At the same structures, 16 r²SCAN levels differed in VASP by 0.04 eV, and 40 formation energies by 0.07 (root mean squares; 3 and 5% of the gap). From each method's conduction edge, 29 levels lay on average 0.57 eV higher in r²SCAN than in the RPA with G₀W₀'s edge, and 0.40 higher in HSE06 (19 and 14% of G₀W₀'s gap). DD-PBE0's and HISS's differed from the RPA's by 2 and 5% of it (root mean squares), though their gaps are 17% wider. Those tests were made before the hydroxyl was searched at −1. With about twice the starts its energy stayed within 0.05 eV at 17 of 24 sites, fell at six, by up to 0.3 eV (about 25% of r²SCAN's gap), and rose at one, by 0.4. A site then also starts from the whole cell's other minima, which lowered about one in eight, by a median of 0.3 eV and up to 1.2. Others may be missed by as much. In cells eight times as large, 20 forms with two electrons trapped beside one H were relaxed again too. Five of the nine whose filled level lay over r²SCAN's conduction edge or within 0.3 eV of it gave them to the band, but none of 11 deeper ones. With their electrons kept, their levels moved by 0.05 eV (root mean square; 3% of r²SCAN's gap). With the hydroxyl, 13 r²SCAN levels differed in VASP by 0.02 eV (2% of the gap), and 11 lay on average 0.57 eV over the RPA's, HSE06's 0.36 over, DD-PBE0's 0.04 under and HISS's 0.06 over (19, 12, 1 and 2% of G₀W₀'s gap). The correction for images puts its whole charge at the H, which by a model of two point charges lowers its level by about 0.02 eV.", "lab_check": "We found no measured thermodynamic level or formation energy of this defect in an amorphous film, so those and their trends with composition are unchecked. r²SCAN and HSE06 make H a shallow donor in crystalline ZnO, In₂O₃ and β-Ga₂O₃, as H or muonium is observed to be, while DD-PBE0 and HISS put its (+1/−1) level 0.3 eV under β-Ga₂O₃'s conduction edge. In dense amorphous InGaZnO₄ each method makes the lowest H⁺ stabler than the lowest H⁻ up to the conduction edge, in all eight cells, and in HSE06 no neutral atom was stable at any of 58 sites, as measured carriers and muons imply. A hydroxyl beside two trapped electrons, which was searched after that check, is stabler than the cell's lowest H⁺ at the edge in one of them in DD-PBE0 and HISS, and in none in r²SCAN or HSE06. With no bar set, H⁻'s filled level there (at the 50 or so sites where it stood out from the valence band) was on average 27% shallower in HSE06 than a measured state that grows with H but may be OH's, and 3 to 6% deeper in HISS and DD-PBE0. Five of hydrogen's harmonic wavenumbers in crystalline ZnO and In₂O₃ were 5.3% from measured ones in r²SCAN (root mean square, with the stretches' anharmonicity taken out), which just misses our bar of 5%. HSE06's gap of amorphous InGaZnO₄ is 21% under measured ones, and DD-PBE0's and HISS's are 8 to 9% over.", "cell": {"name": "cell 1", "atoms": "In30 Ga6 Zn36 O90", "side_Å": 12.66, "film's_density_g/cm³": 6.14, "defects_per_cm³": "5e+20"}, "table_in_r²SCAN": {"columns": "the O and its metals; and at its lowest minimum, H's distances to that O and to the next in Å, the furthest move of an atom of the film in Å, and the energy. Energies are in eV, over the table's lowest.", "rows": ["72 In2Zn2 1.044 1.46 0.6 1.18", "73 In4Zn 0.988 1.72 0.5 0.93", "74 In3Zn 0.972 2.39 0.4 0.33", "75 In2GaZn 0.984 1.92 0.8 0.57", "76 In2Ga 0.985 1.79 0.7 0.34", "77 In2Zn2 1.047 1.50 0.9 1.06", "78 In2Zn2 0.990 1.63 0.6 0.43", "79 In2Zn2 0.981 1.78 1.4 0.54", "80 In3Zn 0.978 1.77 0.3 1.28", "81 In3Ga 1.002 1.87 0.7 1.25", "82 InZn3 0.972 2.15 0.7 0.45", "83 InZn2 0.971 2.40 1.0 0.42", "84 Zn4 0.971 2.37 1.3 0.49", "85 In2Zn2 1.012 1.66 0.6 0.54", "86 GaZn2 1.030 1.51 0.5 0.41", "87 In2Ga 0.972 2.29 0.3 0.90", "88 In2Zn2 1.025 1.48 0.7 0.71", "89 In3Zn 1.031 1.47 0.5 0.90", "90 In2Zn 0.976 2.22 0.4 0.64", "91 In3Zn 0.983 1.70 0.7 0.79", "92 In2Zn2 0.994 1.67 0.3 0.85", "93 InZn2 0.979 2.28 1.1 0.72", "94 In2Zn2 1.010 1.64 0.5 0.54", "95 In3Zn 0.966 2.45 1.1 0.77", "96 In3Zn 1.033 1.50 0.2 1.25", "97 InZn3 0.990 1.71 0.5 0.19", "98 In2Zn2 0.992 1.70 0.7 0.91", "99 InZn3 0.980 2.04 0.9 1.16", "100 In2GaZn 1.003 1.68 0.9 0.50", "101 InZn3 0.997 1.79 0.6 0.50", "102 GaZn3 0.984 1.95 1.2 0.45", "103 In2Zn 0.998 1.64 0.5 0.26", "104 In2Zn 1.006 1.70 0.5 0.54", "105 InZn3 0.969 2.48 1.3 0.78", "106 In2Zn 1.013 1.59 1.3 0.20", "107 In3Ga 1.011 1.71 0.6 0.56", "108 In2Zn2 0.971 2.20 1.3 0.16", "109 In2Zn2 0.974 2.18 1.0 0.81", "110 InZn3 0.966 2.38 1.4 0.14", "111 GaZn3 0.991 1.86 0.5 1.89", "112 In2Zn2 1.002 1.62 0.6 0.73", "113 Zn4 1.013 1.61 0.6 0.93", "114 InGaZn2 0.991 1.88 0.6 1.33", "115 InZn3 0.981 2.02 0.5 1.32", "116 In2Zn 0.971 2.39 0.3 0.64", "117 In2Zn2 1.008 1.63 0.4 0.38", "118 InGaZn 1.007 1.73 0.5 0.95", "119 In3Zn 0.984 1.92 0.7 0.53", "120 In2GaZn 1.004 1.74 0.6 1.47", "121 InZn3 0.989 1.83 0.5 1.32", "122 In2GaZn 0.994 1.71 0.6 0.59", "123 In4 0.979 1.94 0.6 0.60", "124 InGaZn 0.983 2.14 0.6 0.78", "125 In4 0.981 1.83 1.2 0.60", "126 InZn3 0.998 1.78 1.9 0.88", "127 InZn3 1.048 1.49 1.1 0.38", "128 InGaZn2 0.973 2.26 1.0 1.53", "129 In3Zn 1.001 1.65 0.4 1.13", "130 InZn3 1.012 1.66 1.0 0.66", "131 InGaZn2 0.988 1.80 0.4 1.32", "132 In4 0.977 1.91 0.2 1.32", "133 Zn4 1.032 1.56 0.8 0.79", "134 GaZn3 1.044 1.43 0.7 0.78", "135 Zn4 0.998 1.75 0.5 0.00", "136 In3Zn 1.010 1.59 1.3 0.68", "137 InZn3 0.968 2.21 1.1 0.67", "138 InGaZn 0.996 1.71 0.6 0.60", "139 In4 1.008 1.66 0.5 0.34", "140 In2Zn2 0.977 2.03 0.9 0.67", "141 In3Zn 1.032 1.55 0.9 1.09", "142 In2Zn 0.968 2.80 0.5 0.46", "143 In3Zn 0.992 1.68 0.5 0.96", "144 In4 0.991 1.93 0.8 1.53", "145 In2Zn2 1.002 1.71 0.6 0.48", "146 In2Zn2 1.032 1.47 1.3 0.47", "147 InGaZn2 1.005 1.69 1.1 1.51", "148 In3Zn 0.994 1.69 0.4 0.55", "149 In2Zn2 0.991 1.65 0.8 1.07", "150 In3Zn 1.011 1.64 0.7 0.99", "151 In3Zn 0.993 1.63 0.2 0.79", "152 In3Zn 0.982 1.94 0.8 1.54", "153 InGaZn 1.013 1.50 0.9 0.63", "154 GaZn2 1.032 1.58 0.5 0.23", "155 In4 1.003 1.67 0.5 0.47", "156 In2Zn2 0.997 1.69 1.3 0.78", "157 GaZn3 0.980 2.10 0.6 1.53", "158 InZn3 0.972 2.52 1.0 0.49", "159 In2Ga 0.993 1.86 1.1 0.83", "160 InZn3 0.973 1.99 1.4 0.89", "161 InGa2Zn 0.981 2.02 0.7 1.49"], "mean_eV": 0.78, "standard_deviation_eV": 0.39, "mean_by_metals_eV": {"In2Zn": "0.46 at 6 sites", "Zn4": "0.56 at 4 sites", "In2Zn2": "0.68 at 18 sites", "In2Ga": "0.69 at 3 sites", "InZn3": "0.70 at 14 sites", "InGaZn": "0.74 at 4 sites", "In2GaZn": "0.78 at 4 sites", "In4": "0.81 at 6 sites", "In3Zn": "0.91 at 15 sites", "GaZn3": "1.16 at 4 sites", "InGaZn2": "1.42 at 4 sites"}}, "cell's_gap_eV": {"r²SCAN": 1.02, "HSE06": 2.11, "DD-PBE0": 2.85, "HISS": 3.02, "HSE06, relaxed": 2.17}, "lowest_at_charge_+1": [{"site": "O 135 (Zn4)", "its_metals_in_the_perfect_film_(and_how_many_O_each_has)": "Zn at 1.91 Å (4 O), Zn at 1.95 Å (4 O), Zn at 1.96 Å (5 O), Zn at 2.34 Å (5 O)", "hydrogen_is": "a hydroxyl", "hydrogen": [{"nearest_O_Å": 0.998, "next_O_Å": 1.75, "between_those_O_Å": 2.72, "nearest_O's_metals": "Zn at 1.99 Å (4 O), Zn at 2.08 Å (4 O), Zn at 2.14 Å (5 O)", "Bader_charge_e": 0.62}], "H's_wavenumbers_cm⁻¹": [3102, 1154, 997], "film's_change": {"furthest_move": "O by 0.46 Å", "bonds_broken": "1 Zn–O"}, "atoms_within_3.5_Å_xyz": "H 0.00 0.00 0.00; O 0.62 0.78 0.00; O -1.23 -1.18 -0.36; Zn -0.86 2.08 -0.69; Zn 2.37 -0.31 -0.57; Zn 0.96 1.37 1.87; O -0.81 1.09 -2.37; Zn -1.22 -0.83 -2.37; O 0.05 -0.01 2.91; Ga -0.86 -2.82 0.41; O 2.49 -1.10 1.35; Zn -3.02 -0.45 0.05; O -2.72 1.53 -0.01; Zn 1.02 1.85 -2.56; O 0.40 -1.67 -2.99", "formation_energy_eV": {"r²SCAN": -1.42, "HSE06": -1.26, "DD-PBE0": -0.94, "HISS": -0.87, "HSE06, relaxed": -1.21}}, {"site": "O 135 (Zn4)", "its_metals_in_the_perfect_film_(and_how_many_O_each_has)": "Zn at 1.91 Å (4 O), Zn at 1.95 Å (4 O), Zn at 1.96 Å (5 O), Zn at 2.34 Å (5 O)", "hydrogen_is": "a hydroxyl", "hydrogen": [{"nearest_O_Å": 1.005, "next_O_Å": 1.68, "between_those_O_Å": 2.67, "nearest_O's_metals": "Zn at 1.97 Å (4 O), Zn at 2.07 Å (4 O), Zn at 2.14 Å (5 O)", "Bader_charge_e": 0.62}], "H's_wavenumbers_cm⁻¹": [2950, 1188, 1064], "film's_change": {"furthest_move": "Zn by 0.50 Å", "bonds_broken": "2 Zn–O", "bonds_made": "1 Zn–O"}, "atoms_within_3.5_Å_xyz": "H 0.00 0.00 0.00; O 0.63 0.78 0.05; O -1.21 -1.13 -0.26; Zn -0.81 2.14 -0.54; Zn 1.25 0.95 1.91; Zn 2.42 -0.26 -0.53; O -0.80 1.14 -2.26; Zn -1.20 -0.78 -2.28; Ga -0.83 -2.76 0.51; O 2.43 -0.90 1.50; Zn -2.97 -0.39 0.16; O 0.10 -0.02 3.10; O -2.69 1.59 0.10; Zn 1.04 1.89 -2.44; O 0.44 -1.62 -2.86", "formation_energy_eV": {"r²SCAN": -1.39, "HSE06": -1.24, "DD-PBE0": -0.92, "HISS": -0.88, "HSE06, relaxed": -1.19}}, {"site": "O 135 (Zn4)", "its_metals_in_the_perfect_film_(and_how_many_O_each_has)": "Zn at 1.91 Å (4 O), Zn at 1.95 Å (4 O), Zn at 1.96 Å (5 O), Zn at 2.34 Å (5 O)", "hydrogen_is": "a hydroxyl", "hydrogen": [{"nearest_O_Å": 1.004, "next_O_Å": 1.68, "between_those_O_Å": 2.67, "nearest_O's_metals": "Zn at 1.97 Å (4 O), Zn at 2.07 Å (4 O), Zn at 2.14 Å (5 O)", "Bader_charge_e": 0.62}], "H's_wavenumbers_cm⁻¹": [2970, 1187, 1051], "film's_change": {"furthest_move": "O by 0.48 Å", "bonds_broken": "1 In–O and 2 Zn–O", "bonds_made": "2 Zn–O"}, "atoms_within_3.5_Å_xyz": "H 0.00 0.00 0.00; O 0.63 0.78 0.04; O -1.19 -1.15 -0.28; Zn -0.81 2.13 -0.56; Zn 1.26 0.97 1.90; Zn 2.41 -0.26 -0.55; O -0.82 1.13 -2.27; Zn -1.19 -0.79 -2.30; Ga -0.83 -2.79 0.49; Zn -2.96 -0.40 0.14; O 2.48 -0.90 1.46; O 0.11 -0.05 3.04; O -2.69 1.57 0.08; Zn 1.02 1.90 -2.47; O 0.42 -1.64 -2.92", "formation_energy_eV": {"r²SCAN": -1.38, "HSE06": -1.25, "DD-PBE0": -0.93, "HISS": -0.91, "HSE06, relaxed": -1.2}}], "lowest_H⁻_at_charge_−1,_from_165_starts": [{"hydrogen_is": "H on metal", "hydrogen": [{"nearest_O_Å": 2.486, "its_metals": "Zn at 1.58 Å (3 O), In at 1.86 Å (5 O)", "Bader_charge_e": -0.39}], "H's_wavenumbers_cm⁻¹": [1817, 1042, 513], "film's_change": {"furthest_move": "O by 1.52 Å", "move_over_0.5_Å": "5 O and 1 Zn", "bonds_broken": "1 In–O, 1 Ga–O and 2 Zn–O", "bonds_made": "3 In–O and 2 Zn–O"}, "atoms_within_3.5_Å_xyz": "H 0.00 0.00 0.00; Zn 0.83 -0.96 -0.94; In -1.37 -0.68 1.06; O -2.31 0.92 0.01; O 0.84 2.06 -1.19; O 2.29 -1.48 0.25; O 0.07 -0.68 2.69; Zn 2.27 1.61 0.12; In -1.17 2.61 -0.74; O -0.24 -2.49 -1.57; O -0.72 2.44 1.53; O 1.85 -0.26 -2.41; O 2.13 1.13 2.00; Zn 2.13 -0.83 2.17", "formation_energy_eV": {"r²SCAN": 1.1, "HSE06": 1.05, "DD-PBE0": 0.72, "HISS": 0.7, "HSE06, relaxed": 1.04}}, {"hydrogen_is": "H on metal", "hydrogen": [{"nearest_O_Å": 2.477, "its_metals": "Zn at 1.57 Å (3 O), In at 1.81 Å (4 O)", "Bader_charge_e": -0.41}], "H's_wavenumbers_cm⁻¹": [2030, 805, 353], "film's_change": {"furthest_move": "O by 1.68 Å", "move_over_0.5_Å": "4 O and 1 Zn", "bonds_broken": "1 In–O and 1 Zn–O", "bonds_made": "3 In–O and 2 Zn–O"}, "atoms_within_3.5_Å_xyz": "H 0.00 0.00 0.00; Zn 1.18 -0.84 -0.61; In -0.91 0.19 1.55; O -2.11 1.28 0.23; O 1.17 2.25 -0.82; O 0.13 -2.39 -1.25; O 2.63 -1.24 0.60; O 2.23 -0.09 -2.05; In -0.83 2.90 -0.47; O -0.46 2.34 1.94; O 0.47 -0.46 3.02; O -2.55 -1.98 0.06; Ga -0.74 -1.63 -2.70; Zn 2.63 1.86 0.50; O -1.79 -0.14 -2.73; In -3.27 0.01 -0.92; Zn -0.87 -3.30 0.19", "formation_energy_eV": {"r²SCAN": 1.18, "HSE06": 1.08, "DD-PBE0": 0.75, "HISS": 0.72, "HSE06, relaxed": 1.06}}], "level_(+1/−1)_with_H⁻_alone_at_−1,_from_the_conduction_edge_eV": {"r²SCAN": 1.26, "HSE06": 1.15, "DD-PBE0": 0.83, "HISS": 0.8, "HSE06, relaxed": 1.13}, "methods_agree_on_its_sign": true, "lowest_hydroxyls_beside_two_trapped_electrons_at_charge_−1,_from_405_starts": [{"hydrogen_is": "a hydroxyl", "hydrogen": [{"nearest_O_Å": 1.01, "next_O_Å": 1.58, "between_those_O_Å": 2.58, "nearest_O's_metals": "Ga at 1.84 Å (4 O)", "Bader_charge_e": 0.62}], "trapped_electrons": {"of_the_highest_filled_level": "Zn with 3 O has 14% (and gains 0.35 e), In with 4 O has 13% (and gains 0.41 e)", "closest_of_those_metals": "Zn–In at 2.65 Å, against 2.97 in the perfect film"}, "H's_wavenumbers_cm⁻¹": [2785, 1233, 1017], "film's_change": {"furthest_move": "O by 0.88 Å", "move_over_0.5_Å": "4 O and 1 In", "bonds_broken": "3 In–O and 2 Zn–O", "bonds_made": "2 In–O and 3 Zn–O"}, "atoms_within_3.5_Å_xyz": "H 0.00 0.00 0.00; O -0.04 -0.36 -0.94; O -0.20 0.43 1.51; Ga 0.73 -2.03 -0.85; In -2.12 -0.35 1.24; O -2.36 1.38 0.07; In -1.37 1.85 -1.72; In 0.56 2.44 1.43; Zn 2.46 -1.10 1.45; O 0.18 3.01 -0.64; O 1.50 -2.71 0.68; O -2.76 -1.56 -0.47; Zn 3.00 1.19 -0.75; O 2.56 1.84 1.11; O -1.41 -2.28 2.00; In 0.64 -0.46 3.27; O -0.73 -3.13 -1.28", "formation_energy_eV": {"r²SCAN": 0.58, "HSE06": 0.49, "DD-PBE0": 0.22, "HISS": 0.43, "HSE06, relaxed": 0.42}, "notes": ["Here, in r²SCAN, HSE06, HISS and relaxed HSE06, the highest filled level lies over the conduction edge or within 0.3 eV of it, so in a larger cell the band may take its electrons.", "The film doesn't go back once this form is undone, but in r²SCAN stays 0.07 eV over where it began, which could hide a gain of its own."]}], "that_level_with_the_lower_of_H⁻_and_a_hydroxyl_beside_two_trapped_electrons_eV": {"r²SCAN": 1.0, "HSE06": 0.88, "DD-PBE0": 0.58, "HISS": 0.67, "HSE06, relaxed": 0.81}, "methods_agree_on_that_one's_sign": true, "note_on_it": "In r²SCAN, HSE06, HISS and relaxed HSE06 it rests on a shallow trap, whose electrons the band may take in a larger cell.", "notes": ["The defect was undone at 53 minima of charge +1, and the film gained under 0.05 eV at each."], "run_times": ["rough r²SCAN relaxations of a search, in our DFT code, 53 runs (162 to 163 atoms): 39 to 556 s each on 8 vCPUs (AMD EPYC, Intel Xeon).", "r²SCAN single points at the search's sites, with the search for lower states, in our DFT code, 4 runs (163 atoms): 61 to 111 s each on one H200.", "rough r²SCAN relaxations of a search, in our DFT code, 21 runs (163 atoms): 29 to 65 s each on one H200.", "r²SCAN relaxation and single point, in our DFT code, 9 runs (163 atoms): 13 to 20 s each on one H200.", "single points in HSE06, DD-PBE0, HISS, with the search for lower states, in our DFT code, 22 runs (162 to 163 atoms): 35 to 64 s each on one H200.", "HSE06 relaxation and single point, in our DFT code, 10 runs (162 to 163 atoms): 19 to 29 s each on one H200.", "r²SCAN relaxation and single point, in our DFT code (162 atoms): 11 s on one H100.", "single points in r²SCAN, HSE06, DD-PBE0, HISS, with the search for lower states, in our DFT code (162 atoms): 117 s on one H200.", "single points in HSE06, with the search for lower states, in our DFT code (162 atoms): 35 s on one H200.", "the whole cell's rough r²SCAN force constants, by finite differences, in our DFT code, 19 runs (163 atoms): 124 to 169 s each on one H200.", "r²SCAN saddle search and single point, in our DFT code, 12 runs (163 atoms): 13 to 20 s each on one H200.", "HSE06 saddle search and single point, in our DFT code, 12 runs (163 atoms): 25 to 41 s each on one H200.", "the molecule H₂ in each method, in our DFT code (2 atoms): 73 s on one H200.", "r²SCAN saddle search and single point, in our DFT code, 7 runs (163 atoms): 198 to 453 s each on 8 vCPUs (AMD EPYC, Intel Xeon).", "single points in HSE06, DD-PBE0, HISS, with the search for lower states, in our DFT code, 7 runs (163 atoms): 40 to 51 s each on one H100.", "HSE06 saddle search and single point, in our DFT code, 7 runs (163 atoms): 31 to 57 s each on one H100.", "the whole cell's rough r²SCAN force constants, by finite differences, in our DFT code, 7 runs (163 atoms): 137 to 168 s each on one H100.", "r²SCAN force constants by finite differences, in our DFT code, 9 runs (163 atoms): 14 to 20 s each on one H200.", "rough r²SCAN relaxations of a search, in our DFT code, 107 runs (162 to 163 atoms): 143 to 2,903 s each on 4 vCPUs (AMD EPYC, Intel Xeon).", "r²SCAN relaxation and single point, in our DFT code, 2 runs (162 to 163 atoms): 233 to 604 s each on 8 vCPUs (Intel Xeon).", "single points in HSE06, DD-PBE0, HISS, with the search for lower states, in our DFT code (163 atoms): 2,624 s on 16 vCPUs (Intel Xeon).", "HSE06 relaxation and single point, in our DFT code (163 atoms): 540 s on 16 vCPUs (AMD EPYC).", "r²SCAN force constants by finite differences, in our DFT code (163 atoms): 301 s on 8 vCPUs (AMD EPYC)."]}